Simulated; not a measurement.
{"formula": "Ca2In2S5", "space_group": "P-3m1", "property": "phonon spectrum", "method": {"name": "harmonic phonons by finite displacements in r²SCAN+rVV10", "program": "The DFT code for the forces and phonopy 4.13 for the interpolation, with our own scripts for the force constants and sums", "known_error": "In our tests of r²SCAN on insulators without moments, the highest optical frequency at Γ, without any longitudinal shift, was typically 1.3% from the measured one (91 crystals) and the entropy at 298 K 1.2% (62), with nine in ten within about 6 and 4%, but one soft polar mode was 30% too low."}, "notes": ["The force constants are from frozen waves at 4 distinct wavevectors, on a superlattice that is at least 8 Å across.", "The LO–TO splitting is from Born charges and ε∞ found by perturbation theory with r²SCAN.", "The sums over the modes are given whether or not the crystal survives to each temperature, and leave out anharmonicity and thermal expansion.", "An instability between the calculated wavevectors could be missed, as could a weak one to a uniform strain.", "The Debye temperature is that of a Debye spectrum with the same mean frequency, and can lie far from the usual one, which rests on the sound waves.", "The dispersion's lines are in the reciprocal axes of the conventional cell, and run from Γ up to the wave that doubles the primitive cell. A point with * is interpolated, which is least sure for the lowest branches, and can make a real mode imaginary. At ζ = 0 the longitudinal modes have their shift for that direction. On a superlattice under 10 Å across, a low mode with * can be off by half or more, as one was in our test of HfVGe.", "The remaining notes are on the crystal's structure and ground state.", "The gap in r²SCAN+rVV10 is typically 20 to 30% too narrow, by our tests."], "caution": "Some of these results are doubtful; see the notes after them.", "structure": {"cell": {"a": 4.014, "c": 16.074}, "sites": [["Ca", "2d", "1/3", "2/3", 0.1024], ["In", "2d", "1/3", "2/3", 0.6567], ["S", "1a", 0, 0, 0], ["S", "2d", "1/3", "2/3", 0.4081], ["S", "2d", "1/3", "2/3", 0.8041]], "relaxed_in": "r²SCAN+rVV10", "starting_structure": "a calculated one, made by putting other elements into a structure from the Materials Project or the Crystallography Open Database and relaxing it with the learned potential PET-OMat"}, "values": {"has_imaginary_modes": false, "highest_frequency_cm-1": 421, "optical_frequencies_at_gamma_cm-1": [31, 31, 31, 31, 71, 90, 90, 151, 182, 182, 224, 224, 237, 239, 239, 244, 247, 247, 249, 249, 272, 307, 390, 421], "frequencies_at_zone_boundary_cm-1": {"A": [18, 18, 19, 19, 31, 35, 35, 60, 90, 90, 155, 182, 182, 224, 224, 237, 240, 240, 247, 247, 250, 250, 260, 269, 326, 420, 421], "L": [66, 68, 75, 78, 94, 108, 109, 115, 141, 143, 196, 196, 230, 231, 238, 239, 245, 246, 255, 259, 261, 263, 265, 303, 304, 372, 372], "M": [66, 68, 70, 83, 94, 108, 112, 113, 142, 142, 196, 196, 230, 232, 234, 244, 244, 245, 256, 259, 261, 263, 265, 302, 306, 372, 372]}, "dispersion_cm-1": {"(ζ, 0, 0)": {"ζ = 0": [0, 0, 0, 31, 31, 31, 36, 71, 90, 90, 151, 182, 183, 224, 224, 237, 239, 244, 246, 247, 249, 249, 272, 307, 327, 390, 421], "ζ = 1/4*": [48, 51, 54, 64, 77, 85, 95, 97, 118, 147, 176, 186, 196, 225, 226, 239, 245, 250, 252, 253, 254, 257, 285, 292, 317, 380, 388], "ζ = 1/2": [66, 68, 70, 83, 94, 108, 112, 113, 142, 142, 196, 196, 230, 232, 234, 244, 244, 245, 256, 259, 261, 263, 265, 302, 306, 372, 372]}, "(ζ, ζ, 0)": {"ζ = 0": [0, 0, 0, 31, 31, 31, 36, 71, 90, 90, 151, 182, 183, 224, 224, 237, 239, 244, 246, 247, 249, 249, 272, 307, 327, 390, 421], "ζ = 1/3*": [70, 70, 88, 88, 118, 119, 122, 122, 137, 162, 206, 211, 211, 223, 223, 241, 241, 250, 250, 259, 262, 279, 286, 286, 287, 370, 370], "ζ = 1/2": [66, 68, 70, 83, 94, 108, 112, 113, 142, 142, 196, 196, 230, 232, 234, 244, 244, 245, 256, 259, 261, 263, 265, 302, 306, 372, 372]}, "(0, 0, ζ)": {"ζ = 0": [0, 0, 0, 31, 31, 31, 31, 71, 90, 90, 152, 182, 182, 224, 224, 239, 239, 244, 247, 247, 249, 249, 252, 272, 326, 421, 421], "ζ = 1/4*": [10, 10, 20, 26, 26, 34, 34, 67, 90, 90, 154, 182, 182, 224, 224, 239, 239, 240, 247, 247, 249, 249, 256, 271, 326, 421, 421], "ζ = 1/2": [18, 18, 19, 19, 31, 35, 35, 60, 90, 90, 155, 182, 182, 224, 224, 237, 240, 240, 247, 247, 250, 250, 260, 269, 326, 420, 421]}}, "density_of_states": {"bin_width_cm-1": 25, "percent_of_modes": [0, 2, 11, 8, 9, 5, 2, 6, 6, 17, 16, 6, 4, 0, 4, 3, 0]}, "mean_frequency_cm-1": 199, "mean_frequency_by_element_cm-1": {"Ca": 195, "In": 123, "S": 231}, "debye_temperature_of_the_mean_frequency_K": 381, "widest_gap_cm-1": 43, "branch_groups": [{"branches": 25, "range_cm-1": [0, 327], "kinetic_energy_percent": {"S": 53, "Ca": 24, "In": 23}}, {"branches": 2, "range_cm-1": [370, 421], "kinetic_energy_percent": {"S": 85, "In": 13}}], "zero_point_energy_meV_per_atom": 36.9, "vibrational_free_energy_meV_per_atom": {"50 K": 36, "100 K": 33, "200 K": 16, "298 K": -11, "600 K": -136, "1000 K": -361}, "vibrational_entropy_J_per_K_mol_atoms": {"50 K": 3.4, "100 K": 10.0, "200 K": 22.1, "298 K": 30.8, "600 K": 47.4, "1000 K": 60.0}, "isochoric_heat_capacity_J_per_K_mol_atoms": {"50 K": 6.1, "100 K": 13.6, "200 K": 20.6, "298 K": 22.8, "600 K": 24.4, "1000 K": 24.7}, "isochoric_specific_heat_at_298_K_J_per_g_K": 0.437, "mean_on_site_force_constant_N_per_m": {"Ca": 101, "In": 156, "S": 114}, "rms_displacement_along_one_axis_at_298_K_Å": {"Ca": 0.105, "In": 0.112, "S": 0.109}, "rms_displacement_along_one_axis_at_0_K_Å": {"Ca": 0.052, "In": 0.042, "S": 0.054}, "rms_displacement_by_axis_at_298_K_Å": {"Ca": {"c": 0.111, "perpendicular to c": 0.101}, "In": {"c": 0.117, "perpendicular to c": 0.11}, "S": {"c": 0.112, "perpendicular to c": 0.108}}}, "ground_state": {"method": "r²SCAN+rVV10", "program": "dft", "energy_above_hull_meV_per_atom": 40, "magnetic_order": "none"}, "notes_on_the_results": {"notes": ["The optical frequencies at Γ are without the shift of the longitudinal modes, which takes none above the highest.", "The zone's boundary is listed only where a wave doubles the cell. The softest mode there has 44% of its kinetic energy on S, 32% on Ca and 24% on In, and moves the atoms mostly perpendicular to c.", "The displacements are rough, since they rest on long waves that slide layers, chains or molecules past one another."]}, "run_times": {"this_property": ["r²SCAN+rVV10 single point (9 atoms, 128 k-points): 13 s on 4 vCPUs (AMD EPYC).", "r²SCAN+rVV10 single point, 36 runs: from 8 s (9 atoms, 128 k-points) to 18 s (18 atoms, 64 k-points) on 16 vCPUs, summing to 8.0 min.", "r²SCAN DFPT permittivity and Born charges with their ground state (9 atoms, 144 k-points, further k-points of its own for the field's response): 96 s on 4 vCPUs (Intel Xeon Platinum 8259CL).", "phonopy, phonon spectrum and thermal properties from given force constants (9 atoms): 2 s on 4 vCPUs (Intel Xeon).", "phonopy, phonon density of states from given force constants (9 atoms): 2 s on 4 vCPUs (Intel Xeon).", "phonopy, phonon dispersion from given force constants (9 atoms): 2 s on 4 vCPUs (Intel Xeon).", "Together these used 2.2 vCPU-hours."]}}